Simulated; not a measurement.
{"formula": "Hg4SiS6", "space_group": "Cc", "property": "effective masses", "method": {"name": "r²SCAN without spin–orbit coupling or phonons, as the bare bands' conductivity masses, averaged over each edge's carriers at 300 K", "program": "The DFT code and BoltzTraP2 26.3.1"}, "notes": ["A carrier's mass is the harmonic mean over directions.", "The distance to the next band is the least at one k-point, among the states within 0.1 eV of the edge.", "Coordinates of k are in the reciprocal axes of the conventional cell."], "caution": "Some of these results are doubtful; see the notes after them.", "structure": {"cell": {"a": 12.466, "b": 7.19, "c": 12.462, "beta": 109.94}, "sites": [["Hg", "4a", 0, 0.0579, 0], ["Hg", "4a", 0.1292, 0.3056, 0.3461], ["Hg", "4a", 0.313, 0.3789, 0.6941], ["Hg", "4a", 0.3334, 0.0953, 0.0076], ["Si", "4a", 0.0612, 0.2324, 0.755], ["S", "4a", 0.1082, 0.4722, 0.6783], ["S", "4a", 0.1323, 0.2696, 0.9353], ["S", "4a", 0.1323, 0.0069, 0.207], ["S", "4a", 0.3187, 0.2548, 0.5051], ["S", "4a", 0.3812, 0.2592, 0.2043], ["S", "4a", 0.4415, 0.2607, 0.8854]], "relaxed_in": "r²SCAN", "starting_structure": "a measured one from the Crystallography Open Database"}, "values": {"electron_mass_mₑ": 0.15, "electron_masses_by_direction_mₑ": {"along [10−1]": 0.13, "along [101]": 0.16, "along b": 0.16}, "electron_density_of_states_mass_mₑ": 0.14, "effective_density_of_conduction_states_at_300_K_per_cm3": 1.3e+18, "conduction_bottom_at": "Γ", "distance_to_the_next_conduction_band_eV": 1.36, "hole_mass_mₑ": 1.8, "hole_masses_by_direction_mₑ": {"along a": 1.3, "along b": 1.6, "normal to the ab plane": 3.8}, "hole_density_of_states_mass_mₑ": 3.2, "effective_density_of_valence_states_at_300_K_per_cm3": 1.4e+20, "valence_top_at": "near k = (0.11, 0, 0.11)", "distance_to_the_next_valence_band_eV": 0.0}, "ground_state": {"method": "r²SCAN", "program": "dft", "energy_above_hull_meV_per_atom": 13, "magnetic_order": "none"}, "notes_on_the_results": {"notes": ["The gap of these bands, 0.72 eV, is well under HSE06's with spin–orbit coupling, 1.27, so a light band's mass is probably too light.", "The remaining notes are on the crystal's structure and ground state.", "Without spin–orbit coupling, a narrow gap in r²SCAN of a compound of Sb, Te, Hg or Tl can be too wide as well as too narrow."], "on_the_method": {"known_error": "These bands' gap is far from HSE06's, which our tests don't cover, and a light band's mass can then be off by a factor of two or more."}}, "run_times": {"this_property": ["r²SCAN single point with band energies, 7 runs (22 atoms, 64 k-points): from 16 s (bands at 1 k-point) to 98 s (bands at 320 k-points) on 16 vCPUs (AMD EPYC), summing to 7.6 min.", "BoltzTraP2, band interpolation and Boltzmann transport (22 atoms, 9 bands, 639 irreducible k-points): 17 s on 4 vCPUs (Intel Xeon).", "Together these used 2.0 vCPU-hours."]}}